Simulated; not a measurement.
{"formula": "Y2C", "space_group": "P-3m1", "property": "relaxed structure and formation energy", "method": {"name": "r²SCAN+rVV10", "program": "dft", "known_error": "On layered crystals in our tests, it missed measured formation enthalpies by 0.08 eV per atom and volumes by 1.9% on average. Its competing phases and elements may have used one too. Put on one zero, their energies agreed within 0.13 meV per atom in nine of ten, but about one magnetic run in fifty ended in another state."}, "notes": ["A learned potential took the relaxation's first steps, and DFT finished it. No distortion of lower symmetry was looked for, except any that an order of spins or orbitals brings, so the crystal may be unstable against one.", "The hull is built from a list of measured and predicted phases of these elements, in the same method. Most of those were relaxed by a learned potential and then loosely by DFT, which in a few left the potential's cell as it was.", "In our tests the cohesive energies of 22 transition metals missed by 0.4 eV per atom on average, and a compound carries its elements' errors in proportion.", "The states at the Fermi level are averaged over about 0.1 eV."], "caution": "Some of these results are doubtful; see the notes after them.", "values": {"formation_energy_eV_per_atom": -0.405, "energy_above_hull_meV_per_atom": 22, "cohesive_energy_eV_per_atom": 5.87, "band_gap_eV": 0.0, "states_at_fermi_level_per_eV_per_atom": 0.59, "unenhanced_sommerfeld_coefficient_mJ_per_K2_per_mol_of_atoms": 1.38, "density_g_per_cm3": 4.52, "volume_Å3_per_atom": 23.23, "magnetic_order": "antiferromagnetic", "kind_of_order_is_decided_in_this_method": true, "net_moment_μB_per_formula_unit": 0.0, "dimensions_of_bonding": 2, "is_polar": false, "nearest_neighbours_Å": {"Y–C": 2.48}, "neighbours": {"Y": "3 C at 2.48 Å and 9 Y (3 at 3.41 and 6 at 3.61 Å)", "C": "6 Y at 2.48 Å [CY₆ octahedron, angles 87 to 93°]"}, "lowest_mixture_of_other_formulas": [{"formula": "Y3C2", "space_group": "P-3m1", "share_of_atoms": 0.833, "formation_energy_eV_per_atom": -0.434, "structure_is_from": "Alexandria"}, {"formula": "Y", "share_of_atoms": 0.167}], "energy_above_that_mixture_meV_per_atom": -43}, "measured": ["Measured on Y2C (R-3m): band gap 0 eV (metallic, no gap).", "Measured on Y2C (R-3m): volume 22.71 Å³/atom (diffraction)."], "structure": {"cell": {"a": 3.615, "c": 6.159}, "sites": [["Y", "2d", "1/3", "2/3", 0.2186], ["C", "1a", 0, 0, 0]], "relaxed_in": "r²SCAN+rVV10", "before_relaxation": {"source": "a calculated one from the Alexandria database", "space_group": "P-3m1", "cell": {"a": 3.599, "c": 6.246}, "sites": [["Y", "2d", "1/3", "2/3", 0.2164], ["C", "1a", 0, 0, 0]]}}, "notes_on_the_results": {"notes": ["Through its 3 C, Y shares edges with 3 Y, and corners with 9 Y (Y–C–Y 93 to 180°).", "The strongest bonds, judged by their lengths, form layers, and the shortest contact between those is Y–Y at 4.05 Å.", "The formation energy is relative to hcp Y (ferromagnetic in r²SCAN+rVV10, unlike the real metal; the moments lower that metal by about 40 meV per Y atom) and graphite.", "The crystal lies 22 meV per atom above another structure of this formula, a measured one (COD 1531888) in space group R-3m. That structure has a formation energy of −0.428 eV per atom and 22.9 Å³ per atom, and is listed with 3 atoms in its primitive cell. On its own mesh of k-points, that structure's gap is zero in r²SCAN+rVV10.", "The relaxed crystal is itself among the listed phases, one built by analogy with a form of Sc₂C.", "Only some starts reach its moments, and DFT often gives such a metal moments that the real one lacks, so this one's may not be real."]}, "run_times": {"relaxation_and_ground_state": ["The learned potential PET-MAD, first guess at the structure, which DFT may not use (3 atoms): 10 s on 4 vCPUs (AMD EPYC).", "r²SCAN+rVV10 single point, 9 runs: from 5 s (3 atoms, 847 k-points, light settings) to 15 s (6 atoms, 450 k-points, spin-polarised, light settings) on 4 vCPUs (AMD EPYC), summing to 92 s.", "r²SCAN+rVV10 single point, 3 runs (6 atoms, spin-polarised): from 10 s to 19 s (both of those: 576 k-points, light settings) on 16 vCPUs (AMD EPYC), summing to 40 s.", "r²SCAN+rVV10 relaxation, 4 runs (5 steps): from 9 s (6 atoms, 324 k-points, spin-polarised) to 19 s (3 atoms, 3,600 k-points, spin-polarised) on 16 vCPUs (AMD EPYC), summing to 51 s.", "r²SCAN+rVV10 relaxation (3 atoms, 648 k-points, 4 steps): 9 s on 4 vCPUs (AMD EPYC).", "r²SCAN+rVV10 single point with band energies (6 atoms, 1,800 k-points, bands at 182 k-points, spin-polarised): 19 s on 16 vCPUs (AMD EPYC).", "Together these used 37 vCPU-minutes."]}}